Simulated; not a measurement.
{"formula": "CaAuGa6", "space_group": "P4/mmm", "property": "relaxed structure and formation energy", "method": {"name": "r²SCAN", "program": "our DFT code", "known_error": "On alloys and other crystals with few anions or none in our tests, it missed measured formation enthalpies by 0.05 eV per atom and volumes by 1.5% on average. Its competing phases and elements may have used any of our builds. Put on one zero, their energies agreed within 0.13 meV per atom in nine of ten, but about one magnetic run in fifty ended in another state."}, "notes": ["A learned potential took the relaxation's first steps, and DFT finished it. No distortion of lower symmetry was looked for, except any that an order of spins or orbitals brings, so the crystal may be unstable against one.", "The values with spin–orbit coupling rest on a further run, with no atom moved. All the others leave it out. In our tests on six compounds, our DFT code and VASP differed by 0.01 eV per atom on average in the coupling's effect on the formation energy.", "The hull is built from a list of measured and predicted phases of these elements, in the same method. Most of those were relaxed by a learned potential and then loosely by DFT, which in a few left the potential's cell as it was.", "In our tests the cohesive energies of 22 transition metals missed by 0.4 eV per atom on average, and a compound carries its elements' errors in proportion.", "The states at the Fermi level are averaged over about 0.1 eV.", "A label such as Ga1 counts that element's sites, in the structure's order.", "The formation energy is relative to fcc Ca, fcc Au and α-Ga.", "Our list of phases has no other structure of this formula, so none was compared."], "structure": {"cell": {"a": 4.401, "c": 8.055}, "sites": [["Ca", "1a", 0, 0, 0], ["Au", "1b", 0, 0, 0.5], ["Ga", "2h", 0.5, 0.5, 0.151], ["Ga", "4i", 0, 0.5, 0.3209]], "relaxed_in": "r²SCAN", "before_relaxation": {"source": "a calculated one from the Open Quantum Materials Database", "space_group": "P4/mmm", "cell": {"a": 4.485, "c": 8.072}, "sites": [["Ca", "1a", 0, 0, 0], ["Au", "1b", 0, 0, 0.5], ["Ga", "2h", 0.5, 0.5, 0.1518], ["Ga", "4i", 0, 0.5, 0.3209]]}}, "values": {"formation_energy_eV_per_atom": -0.346, "energy_above_hull_meV_per_atom": 8, "cohesive_energy_eV_per_atom": 3.16, "band_gap_eV": 0.0, "states_at_fermi_level_per_eV_per_atom": 0.27, "unenhanced_sommerfeld_coefficient_mJ_per_K2_per_mol_of_atoms": 0.64, "density_g_per_cm3": 6.98, "volume_Å3_per_atom": 19.5, "magnetic_order": "none", "formation_energy_with_spin_orbit_eV_per_atom": -0.356, "band_gap_with_spin_orbit_eV": 0.0, "states_at_fermi_level_with_spin_orbit_per_eV_per_atom": 0.26, "dimensions_of_bonding": 3, "is_polar": false, "nearest_neighbours_Å": {"Ga–Ga": 2.43, "Au–Ga": 2.63, "Ca–Ga": 3.34}, "neighbours": {"Ca": "16 Ga (8 at 3.34 and 8 at 3.39 Å)", "Au": "8 Ga at 2.63 Å [cube]", "Ga1": "5 Ga (1 at 2.43 and 4 at 2.59 Å) and 4 Ca at 3.34 Å", "Ga2": "7 Ga (2 at 2.59, 1 at 2.88 and 4 at 3.11 Å), 2 Au at 2.63 Å and 2 Ca at 3.39 Å"}, "lowest_mixture_of_other_formulas": [{"formula": "Ca2AuGa7", "space_group": "P4mm", "share_of_atoms": 0.625, "formation_energy_eV_per_atom": -0.498, "structure_is_from": "the Materials Project"}, {"formula": "AuGa2", "space_group": "Fm-3m", "share_of_atoms": 0.188, "formation_energy_eV_per_atom": -0.225, "structure_is_from": "the Materials Project"}, {"formula": "Ga", "share_of_atoms": 0.188}], "energy_above_that_mixture_meV_per_atom": 8}, "notes_on_the_results": {"notes": ["The relaxed crystal is itself among the listed phases, one from OQMD.", "No moments survive from a start with parallel spins."]}, "run_times": {"relaxation_and_ground_state": ["The learned potential PET-MAD, first guess at the structure, which DFT may not use (8 atoms): 14 s on 4 vCPUs (AMD EPYC).", "Our DFT code, r²SCAN single point, 4 runs (8 atoms): from 8 s (192 k-points, light settings) to 18 s (576 k-points) on 4 vCPUs, summing to 51 s.", "Our DFT code, r²SCAN relaxation (8 atoms, 294 k-points, 6 steps): 26 s on 4 vCPUs (Intel Xeon).", "Our DFT code, r²SCAN relaxation (8 atoms, 576 k-points, 6 steps): 15 s on 16 vCPUs (AMD EPYC).", "Our DFT code, r²SCAN single point with band energies (8 atoms, 294 k-points, bands at 148 k-points): 18 s on 4 vCPUs (Intel Xeon).", "Our DFT code, r²SCAN single point with density of states (8 atoms, 128 k-points, 1,024-point k-mesh for the density of states): 17 s on 4 vCPUs (Intel Xeon).", "Our DFT code, r²SCAN+SOC single point with density of states (8 atoms, 128 k-points, 1,024-point k-mesh for the density of states): 21 s on 16 vCPUs (AMD EPYC).", "Together these used 18 vCPU-minutes."]}}